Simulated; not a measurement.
{"formula": "Bi2SeS2", "space_group": "Immm", "property": "a calculation that gave no result", "of": {"calculation": "a search for hops corrected by DFT", "settings": {"ion": "Bi", "by": "interstitial", "directions": 3}}, "method": {"name": "a search for hops corrected by DFT, for the crystal as relaxed in r²SCAN+rVV10", "program": "UPET 0.3.1, and the DFT code"}, "notes": ["The remaining notes are on the crystal's structure and ground state.", "The ground state's two gaps alone don't show whether spin–orbit coupling has inverted the bands.", "Without spin–orbit coupling, the gap in r²SCAN+rVV10 of a compound of Pb, Bi or Po can be far wider than the real one, as it is in PbTe and Bi₂Te₃.", "With spin–orbit coupling a gap in r²SCAN+rVV10 is usually too narrow, unless the bands are inverted, so it needn't be nearer the real one than the gap without."], "structure": {"cell": {"a": 4.083, "b": 5.559, "c": 12.976}, "sites": [["Bi", "4i", 0, 0, 0.1607], ["Se", "2b", 0, 0.5, 0.5], ["S", "4j", 0.5, 0, 0.3082]], "relaxed_in": "r²SCAN+rVV10", "starting_structure": "a calculated one from the Alexandria database"}, "ground_state": {"method": "r²SCAN+rVV10", "program": "dft", "energy_above_hull_meV_per_atom": 81, "magnetic_order": "none"}, "notes_on_the_results": {"notes": ["No barrier is given for interstitial Bi in all three directions, since DFT didn't settle the saddle in 10 steps from the learned potential's structure. The search ran in the learned potential PET-MAD, in a supercell of 45 atoms that repeats every 12.2 Å, with the crystal's lattice held. The interstitial is made by adding Bi³⁺, against a uniform background charge. A real interstitial may take a lower charge than that. As the potential relaxes it in this supercell, without DFT, the interstitial can rest in several forms. Form A is at (0.00, 0.00, 0.50), with 4 S at 2.91 to 3.03 Å and 2 Se at 2.94 Å. Form B, which is 0.18 eV higher, is at (0.00, 0.50, 0.00), with 2 S at 2.71 Å and 4 Se at 3.01 Å. In r²SCAN+rVV10, form A is the lowest, and form B is as low. Energies are counted from the interstitial's lowest form, and the potential's values, in the same supercell, are in brackets. Those values, all of the potential's other figures below and the lengths of the hops come from structures that the potential relaxed and DFT didn't. The interstitial's hops calculated in r²SCAN+rVV10 are one from form A to form B, in which 2 atoms move, but not in step, by 5.99 and 5.35 Å, with its saddle at 0.98 eV (1.17); one from form A to form B, in which 2 atoms move, but not in step, by 4.85 and 4.02 Å, at 0.98 eV (1.11); one from form A to form B, in which 2 atoms move together, by 4.39 and 3.46 Å, at 2.14 eV (1.32). DFT's steps broke off before they had settled the saddle at 2.14 eV, so that energy is only the last step's, and is no result. The potential's own energies, on structures that it relaxed and DFT didn't, give 1.11 eV in this supercell. Taken as they stand, DFT's give a path in all three directions at 0.98 eV. That figure comes from a run that broke down, so it is no result. The path also needs 1 other kind of hop, with a lower saddle, which only the potential calculated. DFT starts each form from the potential's structure, and can relax it into another, so two forms with one energy in DFT may have become the same. The potential's own figures are also in doubt, since the top of a hop that may decide the barrier changes from 0.38 to 0.63 eV between supercells of 45 and 270 atoms. Within one search, any second potential only recalculates the energies, with no atom moved, and its figures aren't given here.", "The remaining notes are on the crystal's structure and ground state.", "Another structure of this formula, one built by analogy with a form of Bi₂Te₂Se, in space group R-3m, lies 39 meV per atom below the crystal."]}, "run_times": {"this_calculation": ["The learned potential PET-MAD, relaxations and nudged elastic bands for an interstitial's hops, then single points of the smaller cell in PET-OMat (46 atoms, at least 12 paths, minima and saddles relaxed again with 271 atoms): 1.9 h on 16 vCPUs (Intel Xeon).", "The learned potential PET-MAD, finite-difference Hessian to precondition DFT's steps, 5 runs (46 atoms): 27 to 35 s each on 4 vCPUs (AMD EPYC), summing to 2.4 min.", "r²SCAN+rVV10 single point, 39 runs (46 atoms, 1 k-point, charged cell): 20 to 33 s each on 4 vCPUs (AMD EPYC), summing to 17 min.", "Together these used 32 vCPU-hours."]}}